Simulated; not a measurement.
{"formula": "MgWO4", "space_group": "P2/c", "property": "the elastic constants, and the bulk, shear and Young's moduli, in a hybrid", "method": {"name": "small strains in a hybrid, starting from the crystal as relaxed in r²SCANh", "program": "dft", "run_in": "r²SCANh", "as_run": ["The DFT code strained the relaxed crystal in r²SCANh. Its stresses are corrected for a coarse k-mesh by runs of r²SCAN."], "in_general": "The crystal is strained slightly along each independent direction, in the hybrid that relaxed it and its own magnetic order. Each cell's atoms are relaxed on a coarse k-mesh, and r²SCAN's change of stress on a fine one corrects for that, except in a magnetic or correlated insulator, or where a strain nearly closes r²SCAN's gap. The moduli are Hill's means at 0 K. The DFT code relaxes the crystal and each strained cell's atoms, and gives the stresses. Our own scripts combine them and fit the constants."}, "notes": ["The DFT code strained the relaxed crystal in r²SCANh. Its stresses are corrected for a coarse k-mesh by runs of r²SCAN."], "structure": {"cell": {"a": 4.676, "b": 5.67, "c": 4.91, "beta": 90.54}, "sites": [["Mg", "2e", 0, 0.1715, 0.25], ["W", "2f", 0.5, 0.6827, 0.25], ["O", "4g", 0.2433, 0.123, 0.5998], ["O", "4g", 0.2844, 0.3927, 0.0631]], "relaxed_in": "r²SCANh", "starting_structure": "a measured one from the Crystallography Open Database"}, "values": {"bulk_modulus_in_GPa": 153, "shear_modulus_in_GPa": 69, "Young's_modulus_in_GPa": 180}, "notes_on_the_results": {"notes": ["Elastic constants in GPa (atoms relaxed under strains of about 1%, x along a and y in the plane of a and b): C₁₁ = 238, C₁₂ = 103, C₁₃ = 105, C₂₂ = 235, C₂₃ = 95.8, C₃₃ = 306, C₄₄ = 78.9, C₅₅ = 95.1, C₆₆ = 44.6, C₁₅ = 11.3, C₂₅ = −4.4, C₃₅ = 25.4, C₄₆ = −25.1.", "A polycrystal, by Hill's mean: bulk modulus 153 GPa, shear modulus 68.9 GPa, Young's modulus 180 GPa, Poisson's ratio 0.30.", "Held at the hybrid's lattice and not its own, and with its atoms relaxed, r²SCAN gives a bulk modulus of 155 GPa and a shear modulus of 69.3 GPa."]}, "run_times": {"this_calculation": ["r²SCAN relaxation in a fixed cell for the elastic constants, 9 runs (12 atoms, 150 k-points): from 10 s (5 steps) to 66 s (8 steps) on 16 vCPUs, summing to 4.2 min.", "r²SCANh relaxation in a fixed cell for the elastic constants, 8 runs (12 atoms, 36 k-points): from 42 s (4 steps) to 3.4 min (7 steps) on 16 vCPUs, summing to 12 min.", "r²SCAN single point for the elastic constants, 16 runs (12 atoms): from 2 s (36 k-points) to 17 s (150 k-points) on 4 vCPUs, summing to 1.7 min.", "Together these used 4.5 vCPU-hours."]}}